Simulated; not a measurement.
{"formula": "Ba4ZnIr2O10", "space_group": "Cmc2_1", "property": "band gap", "method": {"name": "HSE06, without phonons or spin–orbit coupling", "program": "dft", "known_error": "In our one test on a magnet of a 4d or 5d metal HSE06's gap was about 2 eV wider than the measured one, and in 44 magnetic insulators of 3d metals it missed by 0.7 eV on average."}, "notes": ["Whether the gap is direct is judged in the zone of the magnetic cell, which is twice as large as the crystal's primitive cell and folds its bands.", "Spin–orbit coupling, which is left out, may change this gap.", "An atomic sphere holds only a third to three quarters of a 4d or 5d ion's spin.", "The remaining notes are on the crystal's structure and ground state.", "The magnetic orders were compared without spin–orbit coupling, which is strong on Ir, and can change which is lowest.", "r²SCAN can choose the wrong magnetic order, or give one to a crystal that really has none."], "caution": "Some of these results are doubtful; see the notes after them.", "structure": {"cell": {"a": 5.841, "b": 13.456, "c": 13.116}, "sites": [["Ba", "4a", 0, 0.0048, 0], ["Ba", "4a", 0, 0.2206, 0.2428], ["Ba", "4a", 0, 0.2802, 0.5271], ["Ba", "4a", 0, 0.4854, 0.7675], ["Zn", "4a", 0, 0.4029, 0.0381], ["Ir", "4a", 0, 0.1227, 0.7382], ["Ir", "4a", 0, 0.2484, 0.8954], ["O", "4a", 0, 0.0175, 0.2409], ["O", "4a", 0, 0.2048, 0.0339], ["O", "4a", 0, 0.2779, 0.7442], ["O", "4a", 0, 0.4595, 0.5664], ["O", "8b", 0.2245, 0.3544, 0.9193], ["O", "8b", 0.2281, 0.1384, 0.854], ["O", "8b", 0.2396, 0.1328, 0.6381]], "relaxed_in": "r²SCAN", "starting_structure": "a guess, made by putting other elements into another crystal's structure, and relaxing or resizing it with learned potentials"}, "values": {"band_gap_eV": 1.09, "gap_type": "direct", "least_direct_gap_eV": 1.09, "band_gap_with_spin_orbit_eV": null, "sizes_of_the_largest_moments_within_atomic_spheres_μB": {"Ir": 0.84, "O": 0.27}}, "ground_state": {"method": "r²SCAN", "program": "dft", "energy_above_hull_meV_per_atom": 20, "band_gap_eV": 0.2, "band_gap_with_spin_orbit_eV": 0.24, "magnetic_order": "antiferromagnetic"}, "notes_on_the_results": {"notes": ["HSE06 can hold up moments and open a false gap in a compound of a 4d or 5d metal that is really a metal, as many ruthenates and molybdates are.", "HSE06 with spin–orbit coupling isn't set up here for magnets. The change that the coupling makes in r²SCAN would leave a gap of 1.13 eV, but what it does to this partly filled shell there needn't hold in HSE06.", "The remaining notes are on the crystal's structure and ground state.", "The ground state's band edges weren't searched for again with spin–orbit coupling, so its gap with that may be too wide.", "By the formula's charges, its Ir has four 5d electrons, and in an octahedron spin–orbit coupling usually leaves such an ion with no moment (J = 0). So the real crystal may well have no moments on Ir, and no order of them. In our tests K₂OsBr₆ and Ba₂YIrO₆ kept their moments even with the coupling, though both are really non-magnetic (Warzanowski et al., doi:10.1103/PhysRevB.108.125120, 2023; and Hammerath et al., arXiv:1707.06027, 2017)."]}, "run_times": {"this_property": ["HSE06 single point with band energies, 2 runs (68 atoms, 4 k-points, spin-polarised): 2.7 min (bands at 4 k-points) and 2.8 min (bands at 7 k-points) on 32 vCPUs (AMD EPYC)."]}}